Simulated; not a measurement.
{"material": "amorphous Si₇₃Ca₁₆Al₁₁ oxide", "nominal_atomic_percent": {"Al": 3.95, "Ca": 5.75, "O": 64.09, "Si": 26.21}, "how_its_cells_were_made": "The learned potential PET-MAD-S 1.6 cooled 6 melts of about 101 atoms (starting temperature 3900 to 4400 K) at 85 to 97 K/ps, with its pressure corrected to DFT's, to 45% of their starting temperature, and then to 300 K in a few ps. VASP, in r²SCAN+rVV10 without spin, then relaxed each glass's atoms and volume at 0 K. Springs kept the hot anions from pairing. So fast a quench leaves more disorder than a real glass has, and the composition may really crystallise or unmix.", "cell": "Number 4 of 6. One cell's values scatter about the glass's.", "atoms_in_the_cell": {"Al": 4, "Ca": 6, "O": 64, "Si": 26}, "structure": {"method": "A learned potential's quench, last relaxed in r²SCAN+rVV10 by our DFT code.", "cubic_cell_side_angstrom": 11.282, "positions_angstrom": {"Al": [[8.71, 7.18, 7.28], [10.82, 5.22, 7.21], [9.04, 6.09, 0.76], [7.61, 3.92, 6.02]], "Ca": [[6.42, 9.3, 5.36], [6.69, 5.37, 2.77], [4.61, 9.59, 10.05], [4.3, 3.8, 4.4], [1.88, 2.72, 6.27], [11.18, 8.7, 8.7]], "O": [[8.79, 8.96, 11.08], [0.75, 0.99, 2.56], [5.67, 2.47, 8.56], [10.48, 6.62, 11.17], [9.89, 8.34, 6.66], [1.38, 8.45, 6.73], [6.73, 5.29, 5.25], [9.17, 5.62, 6.84], [5.27, 1.22, 3.55], [8.5, 7.14, 2.1], [8.12, 10.46, 6.67], [5.42, 0.07, 5.83], [0.06, 5.82, 8.8], [9.41, 4.55, 1.49], [5.4, 5.62, 7.47], [10.07, 10.45, 4.95], [0.05, 8.13, 4.5], [1.87, 6.05, 10.7], [6.72, 1.55, 1.42], [9.85, 10.43, 8.77], [2.55, 9.06, 9.02], [0.04, 2.33, 4.65], [7.58, 2.59, 10.35], [8.64, 8.44, 4.36], [6.36, 2.64, 5.51], [0.6, 5.99, 6.06], [3.87, 9.48, 6.71], [5.86, 0.61, 10.45], [6.38, 7.85, 10.24], [4.02, 1.68, 1.25], [7.09, 7.55, 6.72], [9.05, 9.83, 2.14], [3.3, 4.7, 8.92], [7.63, 0.42, 4.55], [4.2, 8.47, 3.2], [5.7, 7.18, 1.43], [3.51, 1.68, 9.92], [0.5, 3.6, 2.31], [1.56, 1.43, 0.18], [2.91, 0.84, 6.55], [8.97, 3.57, 5.0], [0.06, 4.16, 10.99], [4.46, 5.8, 3.45], [3.29, 6.96, 7.55], [4.95, 9.67, 0.89], [11.0, 3.49, 6.88], [7.37, 5.74, 0.13], [8.35, 0.18, 0.02], [7.85, 1.02, 8.4], [10.85, 10.81, 0.54], [2.48, 7.2, 4.66], [5.52, 3.58, 2.48], [7.27, 9.82, 9.02], [10.34, 2.06, 0.84], [8.77, 7.57, 8.97], [9.55, 1.37, 6.25], [7.84, 3.59, 7.72], [4.68, 11.25, 8.34], [3.31, 4.48, 6.33], [4.62, 5.9, 10.77], [5.06, 7.37, 5.37], [2.43, 2.71, 3.97], [3.02, 3.79, 0.09], [6.68, 8.98, 2.94]], "Si": [[7.31, 2.5, 8.72], [6.02, 6.58, 11.23], [10.04, 8.84, 5.14], [4.07, 11.12, 6.8], [6.2, 1.18, 4.88], [3.98, 7.14, 4.11], [8.39, 10.8, 8.29], [5.31, 8.67, 2.03], [7.18, 1.26, 11.21], [0.24, 0.96, 1.02], [9.3, 10.3, 0.6], [3.0, 2.17, 0.1], [6.07, 6.4, 6.22], [8.27, 8.57, 2.77], [3.77, 5.4, 7.54], [3.2, 5.13, 10.48], [1.12, 7.36, 5.48], [8.9, 0.1, 5.55], [5.35, 2.05, 2.13], [10.68, 3.64, 1.11], [10.17, 2.77, 5.68], [7.84, 8.53, 9.82], [1.01, 2.43, 3.33], [2.81, 8.5, 7.55], [4.92, 1.26, 9.29], [0.28, 5.67, 10.4]]}}, "density": {"method": "The volume that VASP's r²SCAN+rVV10 gave after the learned potential's quench.", "known_error": "It was 4% from the measured density (root mean square) in 45 oxide glasses and dense films.", "g_per_cm3": 2.43}, "thermal_conductivity": {"method": "Calculated by the harmonic theory of Allen and Feldman, in r²SCAN+rVV10 without spin, by our plane-wave PAW DFT code. That relaxed the cell's atoms again at its volume, to 0.003 eV/Å, and found its force constants by perturbation theory, at 500 eV and Γ. They were interpolated to 4×4×4 wavevectors, with the long-ranged forces of the Born charges. A mode's diffusivity sums its couplings to the others by the heat flux, and we gave that sum's delta function a Gaussian's standard deviation of 1.4 meV, which is four spacings of the lower half of the modes. The modes have Bose–Einstein statistics, and the structure is frozen at every temperature. Anharmonicity, the long free paths of sound waves, any electrons' heat and a film's interfaces are left out.", "known_error": "It usually reads low, and it failed its check on films. For about 55 bulk oxide glasses at room temperature, it gave a median 0.8 of the measured value, and 0.65 to 1.1 for eight in ten. About a quarter of those were measured as diffusivities, which we multiplied by our own heat capacities. For 19 oxide and nitride films the median was 0.8 too, but that range was 0.5 to 1.6, and it predicted the changes between one laboratory's films no better than assuming none. In–Zn and In–Ga–Zn oxides read 0.45 to 0.75, and no oxide of Hf or Zr could be checked. Other temperatures are nearly unchecked, and the cold values can be much lower still, as Si₃N₄'s was at 100 K.", "at_300_k_w_per_m_k": 0.846, "along_x_y_and_z_at_300_k_w_per_m_k": [0.883, 0.786, 0.869], "by_temperature_w_per_m_k": {"100 K": 0.42, "150 K": 0.585, "200 K": 0.7, "250 K": 0.783, "300 K": 0.846, "400 K": 0.933, "500 K": 0.987, "600 K": 1.02}}, "dielectric_response": {"method": "Perturbation theory in r²SCAN+rVV10 by our DFT code, on a shifted 2×2×2 mesh, with the ions' part from the harmonic modes at Γ. One soft mode can dominate that part in a cell.", "known_error": "These weren't themselves checked against measurements. In 356 oxide cells both constants were a median 2% above those of a method in VASP, whose static constant erred by about 25% against measured oxides. That one was 1.6 to 1.8 times too high for five of nine films with much La or Zr, and only 0.4 to 0.6 of the four highest measured constants, those of Nb₂O₅, SrTa₂O₆, LaLuO₃ and a bismuth borate.", "electronic_dielectric_constant": 2.32, "static_dielectric_constant": 5.49, "mean_born_charges_e": {"Al": 2.65, "Ca": 2.33, "O": -1.66, "Si": 3.14}}, "run_times": ["r²SCAN+rVV10 relaxation, perturbation theory with a field and Allen–Feldman sums in our DFT code (100 atoms): 503 s on 16 vCPUs (AMD EPYC)."]}